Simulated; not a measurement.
{"formula": "K2LiVO4", "space_group": "C2/m", "property": "Raman spectrum", "method": {"name": "harmonic modes at Γ, from force constants, Born charges and Raman tensors by perturbation theory in r²SCAN, with Placzek's formula for a powder's areas at 532 nm and 300 K, off resonance", "program": "The DFT code, with our own scripts for the modes, their symmetries and their areas", "known_error": "In our tests on 40 insulators, half of 110 measured Raman lines were met within 1.4%, and nine in ten within 7%; the line of largest area was the one that is measured strongest in 8 of 10 crystals (whose spectra we took from memory), and no efficiency was set against a measured one."}, "notes": ["Strongest means of largest area. Widths aren't calculated, and a narrow line may stand taller.", "Only a few kinds of bond are examined in naming a mode's motion, so it may also stretch others.", "The remaining notes are on the crystal's structure and ground state.", "In a chromate or an alkali metal's vanadate, the gap in r²SCAN can be too wide, as four were by 15 to 23% in our tests."], "caution": "Some of these results are doubtful; see the notes after them.", "structure": {"cell": {"a": 8.368, "b": 7.68, "c": 7.479, "beta": 90.34}, "sites": [["K", "4g", 0, 0.2154, 0], ["K", "4i", 0.299, 0, 0.3245], ["Li", "4h", 0, 0.1765, 0.5], ["V", "4i", 0.2875, 0, 0.7444], ["O", "4i", 0.0975, 0, 0.6567], ["O", "4i", 0.279, 0, 0.9728], ["O", "8j", 0.1123, 0.3193, 0.3282]], "relaxed_in": "r²SCAN", "starting_structure": "a measured one from the Crystallography Open Database"}, "values": {"lines_allowed_by_symmetry": 24, "strongest_line_cm-1": 882, "strongest_line_percent_of_area": 21, "strongest_line_efficiency_1e-9_per_cm_per_sr": 64, "total_efficiency_1e-9_per_cm_per_sr": 310, "lines": [{"frequency_cm-1": 49, "symmetry": "Bg", "area_percent_of_strongest": null, "kinetic_energy_and_motion": "K 58%, O 35%"}, {"frequency_cm-1": 67, "symmetry": "Bg", "area_percent_of_strongest": 10, "kinetic_energy_and_motion": "O 49%, K 39%"}, {"frequency_cm-1": 85, "symmetry": "Ag", "area_percent_of_strongest": 15, "kinetic_energy_and_motion": "O 71%, V 25%; shifts VO₄ groups"}, {"frequency_cm-1": 100, "symmetry": "Ag", "area_percent_of_strongest": 11, "kinetic_energy_and_motion": "K 96%"}, {"frequency_cm-1": 110, "symmetry": "Bg", "area_percent_of_strongest": 5, "kinetic_energy_and_motion": "O 50%, K 41%"}, {"frequency_cm-1": 117, "symmetry": "Bg", "area_percent_of_strongest": 8, "kinetic_energy_and_motion": "K 63%, O 28%"}, {"frequency_cm-1": 140, "symmetry": "Ag", "area_percent_of_strongest": 5, "kinetic_energy_and_motion": "K 68%, V 16%, O 15%"}, {"frequency_cm-1": 145, "symmetry": "Bg", "area_percent_of_strongest": 9, "kinetic_energy_and_motion": "O 48%, K 35%, V 16%"}, {"frequency_cm-1": 150, "symmetry": "Ag", "area_percent_of_strongest": 12, "kinetic_energy_and_motion": "K 80%, O 18%"}, {"frequency_cm-1": 164, "symmetry": "Bg", "area_percent_of_strongest": 5, "kinetic_energy_and_motion": "K 63%, O 35%"}, {"frequency_cm-1": 169, "symmetry": "Ag", "area_percent_of_strongest": 5, "kinetic_energy_and_motion": "O 63%, K 19%, V 18%"}, {"frequency_cm-1": 203, "symmetry": "Ag", "area_percent_of_strongest": 3, "kinetic_energy_and_motion": "O 40%, V 30%, K 30%; shifts VO₄ groups"}, {"frequency_cm-1": 333, "symmetry": "Ag", "area_percent_of_strongest": 73, "kinetic_energy_and_motion": "O 99%; bends VO₄ groups"}, {"frequency_cm-1": 344, "symmetry": "Bg", "area_percent_of_strongest": 44, "kinetic_energy_and_motion": "O 84%; bends VO₄ groups"}, {"frequency_cm-1": 373, "symmetry": "Bg", "area_percent_of_strongest": 12, "kinetic_energy_and_motion": "O 47%, Li 46%"}, {"frequency_cm-1": 375, "symmetry": "Ag", "area_percent_of_strongest": 13, "kinetic_energy_and_motion": "O 71%, V 23%; bends VO₄ groups"}, {"frequency_cm-1": 385, "symmetry": "Ag", "area_percent_of_strongest": 9, "kinetic_energy_and_motion": "O 83%; bends VO₄ groups"}, {"frequency_cm-1": 388, "symmetry": "Bg", "area_percent_of_strongest": 21, "kinetic_energy_and_motion": "Li 61%, O 36%"}, {"frequency_cm-1": 456, "symmetry": "Bg", "area_percent_of_strongest": "<1", "kinetic_energy_and_motion": "Li 71%, O 21%"}, {"frequency_cm-1": 483, "symmetry": "Ag", "area_percent_of_strongest": 2, "kinetic_energy_and_motion": "Li 90%"}, {"frequency_cm-1": 824, "symmetry": "Bg", "area_percent_of_strongest": 8, "kinetic_energy_and_motion": "O 66%, V 33%; stretches V–O antisymmetrically"}, {"frequency_cm-1": 825, "symmetry": "Ag", "area_percent_of_strongest": 9, "kinetic_energy_and_motion": "O 66%, V 34%; stretches V–O antisymmetrically"}, {"frequency_cm-1": 845, "symmetry": "Ag", "area_percent_of_strongest": 98, "kinetic_energy_and_motion": "O 84%, V 16%; stretches V–O"}, {"frequency_cm-1": 882, "symmetry": "Ag", "area_percent_of_strongest": 100, "kinetic_energy_and_motion": "O 82%, V 17%; stretches V–O"}], "optical_modes_by_where_symmetry_allows_them": {"Raman": "13Ag + 11Bg", "infrared": "8Au + 13Bu"}, "mean_electronic_permittivity": 2.78}, "ground_state": {"method": "r²SCAN", "program": "dft", "energy_above_hull_meV_per_atom": 0, "magnetic_order": "none"}, "notes_on_the_results": {"notes": ["Its lines under 50 cm⁻¹ aren't counted among the strongest, in the shares or in the efficiencies. They lie close to the laser's own line, and their areas go nearly as the inverse square of an unsure frequency. As calculated, and in percent of the strongest line above 50 cm⁻¹, the area is 10 at 49 cm⁻¹.", "The line at 845 cm⁻¹ is 98% as strong as the strongest, so a small error could make them change places.", "In the vibration at 882 cm⁻¹, with the largest move of an atom taken as 0.1 Å, the first-order changes of length include −0.06 to +0.12 Å for V–O (1.71 to 1.72 Å long), −0.07 to −0.06 Å for Li–O (1.94 to 1.97 Å long, and changing most at 1.94) and −0.03 to +0.02 Å for K–O (2.63 to 3.03 Å long, and changing most at 2.91).", "For the three strongest lines above 50 cm⁻¹, the sites with at least 15% of the kinetic energy are: O1 (41%), O3 (39%) and V (17%) in the Ag line at 882 cm⁻¹; O2 (70%) and V (16%) in the Ag line at 845 cm⁻¹; O3 (65%) and O1 (24%) in the Ag line at 333 cm⁻¹. An element's sites are numbered in the structure's order.", "A separate calculation of its harmonic spectrum, by frozen waves, found no imaginary mode at its own wavevectors."]}, "run_times": {"this_property": ["r²SCAN DFPT Γ-point phonons, permittivity and Born charges with their ground state (16 atoms, 36 k-points, further k-points of its own for the field's response): 49 s on 4 vCPUs (AMD EPYC 9R45).", "r²SCAN DFPT Raman tensors and χ⁽²⁾ with their ground state (16 atoms, 3×3×3 k-mesh, further k-points of its own for the field's response): 26 s on 16 vCPUs (AMD EPYC).", "Together these used 10 vCPU-minutes."]}}